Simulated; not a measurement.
{"what": "Modifying a surface, as before an etch: added HBr, on bare α-Al₂O₃(1-102)", "coverage": "1 HBr molecule in the cell, which is 0.8 per nm², or 1/5 for each (1×1) cell of the unreconstructed face", "series": "The coverage changes, through 1, 2, 5, 8, 10 and 15 in the cell.", "method": "Plane-wave PAW DFT in our DFT code, with a smooth cutoff centred on 570 eV, a Γ-centred 2×2 mesh, a dipole correction, and Gaussian smearing of 0.02 eV, extrapolated to zero. Slabs and gases were relaxed in r²SCAN+rVV10. RPBE, rev-vdW-DF2 and HSE06 are single points on the r²SCAN+rVV10 structures and lattice, and of those only rev-vdW-DF2 has dispersion. The cell keeps the untreated lattice, so a modified layer can be strained. Energies have no zero-point, thermal or spin–orbit terms, and none is a barrier. Each slab's energy had a search for lower electronic states, spin-polarised ones included (a lighter one in HSE06). Each gas is the lowest of a few shapes, in each functional's own lowest spin, which needn't be the measured ground state.", "starting_surface": "Al₆₀O₉₀, over 121.7 Å². The slab was cut from the bulk crystal, with 3 layers of five planes, of which the lowest is held. Its back is bare and relaxed.", "search": "Basin hopping with short anneals, on the learned potentials PET-MAD-XS and PET-MAD-S (1.6), which have no spin, tried 5,212 structures, with the added atoms on the surface, in its bonds and beneath it. The lowest structures with other added elements were also tried here, first on a learned potential. The surface's own atoms could move, but none was added or lost. A structure didn't count if a molecule had come off (but for a hydride that hydrogen bonds hold), if two like added atoms had bonded, if one lay among the held atoms, or if it stood over 6 Å above the starting top. DFT calculated 11 of them and relaxed 5, with PET-MAD-S choosing the optimiser's steps. The lowest in this cell needn't be the real surface's form, nor one that it can reach.", "known_errors": "This surface's values haven't been checked against measurements. On elemental metals, r²SCAN+rVV10 overbound 14 measured adatoms by a mean 12% of their bonds (0.41 eV), and RPBE erred by 5%. Against nine measured enthalpies of reactions among main-group gases, the bare electronic energies were off by a mean 2% (0.16 eV) in r²SCAN+rVV10, 8% in RPBE, 5% in rev-vdW-DF2 and 2% in HSE06. Against four of tungsten's fluorides, which also lack spin–orbit coupling, r²SCAN+rVV10 overbound by a mean 7% (0.9 eV). Removal energies haven't been checked against measurements, and aren't etch rates. They can jump by several eV between coverages, with how well the hole heals. Of about 1,600 whose remaining atoms another calculation also reached, a fifth were over 10% lower with the rest in its lowest known form. RPBE's removal energies can be far below the others'. In one test each on Si, TiN and HfO₂, relaxing the slabs in RPBE at its own volume raised them by 1, 5 and 19% (up to 0.65 eV), which closed under a fifth of that difference. A second search, twice as hard and from another seed, ended over 0.05 eV a cell above or below the first in 3 of 78 plain overlayers, and in 33 of 76 rebuilt layers. Those 33 differed by a median 3% of the mean reaction energy (0.04 eV), and four by over 10%. On the same structures and one k-point, VASP differed from our DFT code by a mean 0.7% in both 173 reaction energies (0.01 eV) and 100 removal energies (0.03 eV).", "lowest_structure_in_r²SCAN+rVV10": "The added atoms lie on the surface, and break none of its back bonds. Still whole: 0 of the 1 HBr.", "reaction_energies_eV (negative is downhill)": [{"reaction": "HBr(g) → HBr(surface, split or whole)", "mean_from_the_starting_surface": {"r²SCAN+rVV10": -2.05, "RPBE": -1.41, "rev-vdW-DF2": -1.85, "HSE06": -1.76}, "methods_on_its_sign": "they agree"}], "the_modified_layer": {"about": "All in r²SCAN+rVV10, as means over each group. For the surface's own atoms, two numbers are the values before and after the modification. Bonds are judged by distance. A back bond joins two of the starting surface's atoms, other than H and terminal groups, and counts as broken once it's 25% longer or another atom has gone into it. ICOHP (more negative for a stronger covalent bond, and not a bond energy) and the bond order ICOBI come from our DFT code's own, still provisional projection, and compare only between bonds of the same elements. Bader's charges are left out where their basins are in doubt. Löwdin's depend on the projection, and show only trends.", "added_atoms": [{"atoms": "1 Br, bonded to 1 Al", "height_over_those_Å": 2.16, "Bader_charge_e": -0.79, "Löwdin_charge_e": -0.32, "Br–Al": {"length_Å": 2.404, "ICOHP_eV": -5.51, "ICOBI": 0.67}}, {"atoms": "1 H, bonded to 1 O", "height_over_those_Å": 0.72, "Bader_charge_e": 0.61, "Löwdin_charge_e": 0.37, "H–O": {"length_Å": 0.993, "ICOHP_eV": -8.58, "ICOBI": 0.69}}], "lowest_and_highest_added_atom_over_the_starting_top_Å": [0.84, 2.1], "mean_distance_to_the_nearest_like_added_atom_Å": {"Br": 10.8, "H": 10.8}, "the_surface's_atoms": [{"atoms": "1 Al, bonded to 1 Br of the added atoms", "rise_Å": 0.34, "Bader_charge_e": [2.58, 2.57], "change_of_Löwdin_charge_e": -0.18, "back_bonds_an_atom": {"before": 5.0, "kept": 5.0}, "kept_back_bonds": {"to": "O", "length_Å": [1.869, 1.978], "ICOHP_eV": [-5.0, -4.07], "ICOBI": [0.459, 0.377]}}, {"atoms": "1 O, bonded to 1 H of the added atoms", "rise_Å": 0.12, "Bader_charge_e": [-1.7, -1.54], "change_of_Löwdin_charge_e": 0.16, "back_bonds_an_atom": {"before": 3.0, "kept": 3.0}, "kept_back_bonds": {"to": "Al", "length_Å": [1.845, 1.995], "ICOHP_eV": [-5.51, -3.95], "ICOBI": [0.502, 0.349]}}], "broken_back_bonds_in_the_cell": 0}, "levels_eV": {"about": "The edges are the highest filled and lowest empty levels on the mesh, from the vacuum over the top face. The whole slab's are often states of its untreated back, so the upper half's take only levels with a third or more of their weight above about the starting slab's middle, and can jump by 1 eV or more as a level crosses that share. They are a thin slab's, which may be surface states, and aren't the bulk's ionisation energy or electron affinity.", "edges": {"r²SCAN+rVV10": {"before": {"whole_slab": [-6.56, -1.76], "upper_half": [-6.56, -1.76]}, "after": {"whole_slab": [-6.98, -2.27], "upper_half": [-6.98, -2.1]}}, "HSE06": {"before": {"whole_slab": [-7.35, -1.57], "upper_half": [-7.35, -1.57]}, "after": {"whole_slab": [-7.55, -2.09], "upper_half": [-7.55, -1.91]}}}, "rise_of_the_vacuum_level_over_the_held_atoms'_potential": {"r²SCAN+rVV10": 0.54, "RPBE": 0.54, "rev-vdW-DF2": 0.5, "HSE06": 0.56}}, "other_structures": {"others_that_r²SCAN+rVV10_relaxed_to_within_0.01_to_0.2_eV_a_cell": 0, "some_with_other_sites_or_bonds (which needn't be the next lowest)": [{"r²SCAN+rVV10_energy_above_this_one_eV_a_cell": 0.74, "added_atoms": "1 Br bonded to 1 Al; 1 H bonded to 1 O. Broken bonds of the surface's own: 3. New ones: 1."}]}, "structure": {"about": "Relaxed in r²SCAN+rVV10, in Cartesian Å, and without its 80 deepest atoms.", "cell": [[10.798, 0.0, 0.0], [0.674, 11.272, 0.0], [0.0, 0.0, 28.0]], "added": ["Br 5.76 2.67 13.09", "H 4.37 3.75 11.84"], "others": ["O 4.10 4.37 11.12", "O 2.20 2.50 11.00", "O 6.39 0.20 11.00", "O 8.35 2.08 11.00", "O 2.40 11.11 10.99", "O 11.24 9.25 10.99", "O 4.64 6.98 10.99", "O 6.60 8.82 10.99", "O 10.78 6.58 10.98", "O 8.81 4.74 10.98", "Al 6.57 2.02 10.93", "Al 3.08 0.99 10.61", "Al 1.32 7.76 10.59", "Al 7.94 10.00 10.59", "Al 9.68 3.24 10.59", "Al 4.88 8.77 10.59", "Al 0.67 11.02 10.59", "Al 9.05 6.50 10.58", "Al 5.58 5.54 10.56", "Al 2.34 4.25 10.54", "O 6.33 3.84 10.09", "O 2.96 8.55 10.08", "O 4.68 1.80 10.08", "O 4.64 10.57 10.08", "O 10.57 1.55 10.08", "O 2.21 6.04 10.08", "O 9.57 10.81 10.07", "O 8.82 8.31 10.07", "O 0.52 4.05 10.05", "O 7.16 6.32 10.05", "Al 5.48 0.18 9.33", "Al 8.70 1.25 9.33", "Al 2.84 10.26 9.32", "Al 3.69 6.90 9.31", "Al 10.31 9.15 9.31", "Al 7.87 4.62 9.31", "Al 1.24 2.34 9.30", "Al 7.03 8.02 9.29", "Al 0.40 5.76 9.29", "Al 4.64 3.44 9.24", "O 4.77 5.42 8.90", "O 6.93 1.39 8.88", "O 2.81 3.63 8.87", "O 2.37 0.94 8.86", "O 1.03 10.39 8.86", "O 8.97 3.20 8.86", "O 5.21 8.13 8.86", "O 0.62 7.70 8.86", "O 7.23 9.96 8.86", "O 9.40 5.88 8.85", "O 9.44 0.97 7.59", "O 3.51 9.99 7.59", "O 0.67 2.80 7.59", "O 3.09 7.30 7.59", "O 7.27 5.05 7.58", "O 4.85 0.55 7.58", "O 1.09 5.48 7.58", "O 9.71 9.56 7.58", "O 7.70 7.73 7.57", "O 5.28 3.22 7.55", "Al 6.36 1.75 7.20", "Al 9.65 2.89 7.20", "Al 11.20 10.79 7.20", "Al 3.04 0.64 7.20", "Al 2.17 4.02 7.19", "Al 4.60 8.54 7.19", "Al 7.90 9.67 7.19", "Al 5.46 5.16 7.19", "Al 8.78 6.28 7.19", "Al 1.29 7.41 7.18"]}, "run_times": ["r²SCAN+rVV10 relaxation of the starting surface in our DFT code, with other functionals' single points (150 atoms): 1,498 s on 16 vCPUs (Intel Xeon).", "r²SCAN+rVV10 relaxations of a gas in our DFT code, with other functionals' single points (2 atoms): 320 s on 8 vCPUs (AMD EPYC).", "relaxations with the treatment undone, on the learned potential PET-MAD-S (1.6): 73 s on 16 vCPUs (AMD EPYC 9755).", "HSE06 single points in our DFT code, from r²SCAN+rVV10's states (150 atoms): 586 s on 32 vCPUs (Intel Xeon).", "basin hopping on the learned potentials PET-MAD-XS and PET-MAD-S (1.6), 2 runs (152 atoms): 2,587 to 2,919 s each on 16 vCPUs (AMD EPYC).", "r²SCAN+rVV10 relaxations of a coverage's candidates in our DFT code, with other functionals' single points (152 atoms): 957 s on 16 vCPUs (AMD EPYC).", "relaxations with a learned potential, and not DFT (152 atoms): 1 s on one shared H100.", "a look for atoms to remove, on the learned potential PET-MAD-S (1.6): 1 s on 16 vCPUs (Intel Xeon 6975P-C).", "HSE06 single points in our DFT code, from r²SCAN+rVV10's states (152 atoms): 39 s on one H100."]}